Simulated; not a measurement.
{"formula": "Tl2FeF6", "space_group": "P-1", "property": "band gap", "method": {"name": "HSE06, without phonons or spin–orbit coupling", "program": "dft", "known_error": "In our tests on 44 magnetic insulators of 3d metals, HSE06 missed the measured gap, mostly an edge of absorption, by 0.7 eV on average, and was usually too wide."}, "notes": ["The least direct gap is taken within one spin.", "Spin–orbit coupling, which is left out, may narrow or close this gap.", "In our tests on 202 insulators with thallium, it took 0.15 eV off the gap in the median, and up to 1.0.", "HSE06 can hold up moments and open a false gap in a compound that is really a metal, as many with one d electron or a mixed valence are.", "HSE06 with spin–orbit coupling isn't set up here for magnets.", "The remaining notes are on the crystal's structure and ground state.", "r²SCAN+U can choose the wrong magnetic order, or give one to a crystal that really has none."], "caution": "The crystal's structure or ground state is in some doubt; see the notes after the results.", "values": {"band_gap_eV": 0.22, "gap_type": "between opposite spins", "valence_top_at": "Γ", "conduction_bottom_at": "Γ", "least_direct_gap_eV": 1.94, "least_direct_gap_at": "Γ", "band_gap_with_spin_orbit_eV": null, "sizes_of_the_largest_moments_within_atomic_spheres_μB": {"Fe": 4.08, "Tl": 0.16}}, "structure": {"cell": {"a": 5.025, "b": 6.683, "c": 8.783, "alpha": 83.3, "beta": 88.25, "gamma": 73.84}, "sites": [["Tl", "2i", 0.1061, 0.2567, 0.3873], ["Tl", "2i", 0.2133, 0.7516, 0.892], ["Fe", "2i", 0.4551, 0.7536, 0.2594], ["F", "2i", 0.1154, 0.8661, 0.1403], ["F", "2i", 0.2024, 0.357, 0.6225], ["F", "2i", 0.2606, 0.8493, 0.4435], ["F", "2i", 0.3779, 0.3308, 0.9367], ["F", "2i", 0.4011, 0.4775, 0.2928], ["F", "2i", 0.4829, 0.9713, 0.7734]], "relaxed_in": "r²SCAN+U (U = 2.5 eV on Fe)", "starting_structure": "a calculated one from the Open Quantum Materials Database"}, "ground_state": {"method": "r²SCAN+U", "program": "dft", "energy_above_hull_meV_per_atom": 105, "band_gap_eV": 0.0, "band_gap_with_spin_orbit_eV": 0.0, "magnetic_order": "ferromagnetic", "kind_of_order_is_decided_in_this_method": false}, "notes_on_the_results": {"notes": ["The valence top is in the minority spin, and the conduction bottom in the other.", "The remaining notes are on the crystal's structure and ground state.", "The crystal's relaxation began in space group Fm-3m with 9 atoms in the primitive cell, and didn't keep that symmetry.", "The magnetic order is undecided, since the lowest states are too close to rank with confidence.", "The ground state's Fermi level lies about 0.8 eV above a gap of about 0.5 eV, with 2 electrons between them for every 18 atoms, and about 0.7 eV below a gap of about 1.1 eV, with 2 holes between them for every 18 atoms.", "The crystal comes out as a metal with its U, which suits insulators: a U favours moments, and an order of charges or orbitals that would open a gap can be missed."]}, "run_times": {"this_property": ["HSE06 single point with band energies, 3 runs (18 atoms, 64 k-points, spin-polarised): from 87 s (bands at 7 k-points) to 2.4 min (bands at 5 k-points) on 32 vCPUs (Intel Xeon), summing to 5.5 min.", "PBEsol+U single point, 2 runs (18 atoms, 12 k-points, spin-polarised): 11 to 19 s each on 4 vCPUs (Intel Xeon).", "PBEsol+U search for the lowest filling of the orbitals (18 atoms, 12 k-points, spin-polarised, light settings): 19 s on 4 vCPUs (Intel Xeon).", "Together these used 3.0 vCPU-hours."]}}